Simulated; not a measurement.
{"property": "XPS core-level shifts at a defect", "host": "rhombohedral LaAlO₃", "formula": "LaAlO3", "space_group": "R-3c", "defect": "Ti on a site of Al", "symbol": "Ti_Al(+1)", "charge": 1, "series": ["Core-level shifts of the host's atoms around a guest on a site of Al in rhombohedral LaAlO₃"], "method": "Every value is calculated by DFT, and not measured, in the plane-wave PAW program VASP 6.6.1. The cell has 160 sites, on a lattice from r²SCAN in our DFT code, with one mean-value k-point, a cutoff of 410 eV and the PAW files Al_GW, La, O and Ti_sv. The start is the lowest state of this charge in an earlier search of many sites, shapes and spins, in r²SCAN and HSE06. Its relaxation is in the meta-GGA r²SCAN, as a closed shell. That state's bonds, charges and core levels are used to choose at most three atoms, within 5.5 Å of the defect. On that structure, r²SCAN, the screened hybrid HSE06 and the GGA PBEsol give each one's binding energy as the difference of two total energies (ΔSCF), without and with a whole core hole. Its electron leaves the cell, the valence electrons relax, and the atoms and the other core electrons are held. The hole has no spin, and there is no spin–orbit coupling. Such an energy holds a constant of the PAW file, so only its shift is given, from a reference in the same supercell. Our own code aligns each cell with the perfect one by its far atoms' core levels, and takes out the potential of a charged defect's images, as Kumagai and Oba's point charges (Phys. Rev. B 89, 195205) in the crystal's calculated static permittivity. Bader charges are from critic2, with the smooth valence density summed in the whole density's basins, so they can differ from all-electron ones. The warm-ups start from neutral atoms' density, which in a charged cell draws a harmless warning from VASP's mixer (BRMIX).", "definitions": "A positive shift is to a higher binding energy. It's that between two peaks of one sample, with one Fermi level, in the limit of few defects. A defect that moves the Fermi level also moves all the peaks together, which isn't counted. A charged defect's own potential is counted, with no screening by free carriers or by a nearby defect of the other sign. The initial-state part is from the Kohn–Sham core level in the ground state, and the screening part is the rest, which is negative where the electrons screen the hole better than at the reference. The final state is the one that an SCF with a closed shell reached, and there are no satellites, widths or intensities. Few atoms lie beside a dilute defect, so a shift doesn't show that its peak could be seen. A small v is a vacancy.", "lab_check": "This method missed its lab check, whose mark was a mean miss of 25%. On 36 shifts of a host's atom with one or two known bonds changed, r²SCAN's mean miss was 0.63 eV, or 56% of the measured shifts' mean size (59% in HSE06 and 52% in PBEsol). Of the 34 that were measured at 0.3 eV or more, it gave 33 the right sign and 1 almost no shift, but it gave the smaller shift of Si–H in silicon the wrong sign. All are lines of O, C, Si, Ge or As, so no metal's line was checked, and none was measured at a lone defect in a bulk crystal. They are of the same bond at a surface, at an interface or in a film, where its strain, screening and charge differ. Our shift was too large in 13 of the 14 where our defect was charged (mostly O–H), and too small in 15 of the 22 where it was neutral. On 6 shifts between two forms of a guest, mostly in heavily doped or implanted samples, r²SCAN's mean miss was 2.55 eV (89%), with every sign right. Most of that miss is from two shifts in SiO₂ between forms of opposite charge, which it made about 2.5 times too large.", "known_error": "In our tests in r²SCAN, a cell about twice as large moved 35 shifts at 16 charged defects by a mean 0.02 eV (1.5% of their mean size) and at most 0.08, and 12 shifts at 6 neutral ones by a mean 0.04 eV (6%) and at most 0.15, at a deep defect in silicon. A cutoff of 600 eV with harder PAW files for the light elements moved 20 shifts by a mean 0.01 eV (0.7%). Like atoms' core levels in the perfect cells differ by up to 0.04 eV, and mostly by under 0.01, so a shift of under 0.1 eV means little. Searching 47 defects again, with three times the random moves, found a state that was over 0.1 eV lower at 5 of their 154 stable charges (3%), all in oxides.", "notes": ["Ti's own line isn't given, as this defect is the reference for Ti's other forms in this crystal.", "In our tests on a few gas molecules, the frozen core of this PAW file for Al put two Al 2p shifts a mean 0.15 eV (12%) off all-electron ΔSCF's in PySCF."], "lines": [{"line": "O 1s", "atom": "O2", "which": "the O whose bonds the defect changes most, or one of several such, which is on or near a site of its own, 1.9 Å from the nearest part of the defect", "neighbours_in_r²SCAN": "1 Al at 1.91 Å, 1 Ti at 1.94 Å and 4 La at 2.53 to 2.94 Å", "Bader_charge_in_r²SCAN_e": -1.41, "against": "the line of O in the perfect crystal", "shift_eV": {"r²SCAN": 0.31, "HSE06": 0.37, "PBEsol": 0.28}, "agreement_between_methods": "The three methods agree on the sign. They span 0.09 eV, or 28% of their mean size.", "parts_in_r²SCAN_eV": {"initial_state": 0.63, "screening": -0.32}, "alignment_and_images_included_in_r²SCAN_eV": 0.15, "reference_sites_in_r²SCAN": [{"neighbours": "2 Al at 1.90 Å and 4 La at 2.52 to 2.85 Å", "Bader_charge_e": -1.55}]}, {"line": "Al 2p", "atom": "Al17", "which": "of the Al at and around the defect, the one with the largest initial-state shift, which is on or near a site of its own, 3.8 Å from the nearest part of the defect", "neighbours_in_r²SCAN": "6 O at 1.88 to 1.91 Å", "Bader_charge_in_r²SCAN_e": 2.52, "against": "the line of Al in the perfect crystal", "shift_eV": {"r²SCAN": 0.09, "HSE06": 0.1, "PBEsol": 0.09}, "agreement_between_methods": "The three methods agree that it's within 0.1 eV of zero. They span 0.01 eV.", "parts_in_r²SCAN_eV": {"initial_state": 0.11, "screening": -0.02}, "alignment_and_images_included_in_r²SCAN_eV": 0.15, "reference_sites_in_r²SCAN": [{"neighbours": "6 O at 1.90 Å", "Bader_charge_e": 2.52}]}], "structure_in_r²SCAN": {"shape": "One Ti lies on a 6-fold site of Al, with 6 O at 1.94 Å.", "largest_force_eV_per_Å": 0.02, "nearest_and_most_shifted_atoms": {"columns": "atom, x, y and z (Å from the defect's middle), Bader charge (e), and initial-state shift (eV; Al 2p, La 3d and O 1s) from its own site in the perfect crystal, or for one of the defect's own atoms from its reference", "rows": ["Ti1 0.000 0.000 0.000 +2.27 –", "O2 -1.261 -0.963 1.112 -1.41 +0.63", "O3 -0.200 1.575 1.111 -1.41 +0.63", "O4 0.200 -1.574 -1.112 -1.41 +0.63", "O5 1.468 -0.613 1.107 -1.41 +0.63", "O6 1.261 0.964 -1.113 -1.41 +0.62", "O7 -1.468 0.614 -1.107 -1.41 +0.63", "La8 0.000 0.000 3.335 +2.15 +0.15", "La9 0.001 0.001 -3.335 +2.15 +0.15", "La10 -2.737 1.575 1.111 +2.15 +0.15", "La11 -2.732 -1.583 -1.111 +2.15 +0.15", "La12 2.737 -1.574 -1.112 +2.15 +0.15", "La13 0.006 -3.158 1.110 +2.15 +0.15", "La14 2.733 1.584 1.111 +2.15 +0.15", "La15 -0.005 3.159 -1.111 +2.15 +0.15", "Al16 -2.703 -1.564 2.202 +2.52 +0.11", "Al17 -2.706 1.559 -2.202 +2.52 +0.11"]}, "primitive_cell_Å": ["-2.6844 1.5498 4.3704", "-2.6844 -1.5498 -4.3704", "0.0000 -3.0997 4.3704"], "supercell_matrix": [[-1, 1, -1], [-1, 1, 3], [3, 1, -1]], "nearest_image_Å": 13.1}, "run_times": ["r²SCAN relaxation in VASP, with core levels and a triplet's single point (160 atoms): 2,350 s on 16 vCPUs (Intel Xeon).", "r²SCAN relaxation of the perfect cell in VASP, with core levels (160 atoms): 335 s on 16 vCPUs (Intel Xeon).", "r²SCAN single point in VASP, and its Bader charges in critic2, 2 runs (160 atoms): 338 to 518 s each on 16 vCPUs (Intel Xeon).", "r²SCAN single points without a core hole and with each, in VASP, from a semilocal warm-up, 3 runs (160 atoms): 584 to 1,347 s each on 16 vCPUs (AMD EPYC, Intel Xeon).", "HSE06 single point without a core hole, in VASP, from a semilocal warm-up, 2 runs (160 atoms): 1,939 to 2,520 s each on 16 vCPUs (AMD EPYC, Intel Xeon).", "HSE06 single point with a core hole, in VASP, from a semilocal warm-up, 4 runs (160 atoms): 1,308 to 2,968 s each on 16 vCPUs (AMD EPYC, Intel Xeon).", "PBEsol single points without a core hole and with each, in VASP, from a semilocal warm-up, 3 runs (160 atoms): 439 to 774 s each on 16 vCPUs (AMD EPYC).", "PBEsol single point without a core hole, in VASP, from a semilocal warm-up (160 atoms): 353 s on 16 vCPUs (AMD EPYC)."]}